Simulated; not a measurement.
{"series": "N in place of the Si on the dangling bonds in a stack of Al₂O₃ on 4H-SiC(0001)", "what_changes": "the site", "about": "These values are gathered from the members' own records, and the series may have further members that aren't given here. A pair of members is compared in the methods that have both. The methods disagree on it if two put it in opposite orders, each by more than any stated margin, and it's otherwise too close to tell if one is within that margin. Signs are counted likewise. A percentage is null where the mean size is within the margin. Agreement between methods doesn't show that they're right.", "quantities": [{"quantity": "the energy that passivation takes up, in eV, with atoms exchanged with their elements and the Fermi level at mid-gap in 4H-SiC", "methods_and_checks": ["Plane-wave PAW DFT, with waves that fade out about a cutoff of 510 eV and end at 561, the one k-point (¼, ¼, ¼) and 0.01 eV of Gaussian smearing. The meta-GGA r²SCAN and the screened hybrid HSE06 each relaxed all the atoms, at a fixed lattice. The learned potential PET-MAD proposed the forms. Each defect is in its lowest held charge, and a group such as OH is whole unless a note says otherwise. A layer's band edges are calculated apart, in the same functional on a k-mesh, and lined up by the potential at its inner atoms. They are the bulk material's, and lack a thin layer's confinement, though a monolayer's are those of the lone sheet. A crystal's have r²SCAN's shift from spin–orbit coupling, which nothing else has, and a glass's lie in the tails of its bands. Against 10 measured activation energies of H₂'s reaction with dangling bonds and of the H's loss, with zero-point terms, HSE06 was 0.35 eV off on average (16% of their size). That missed our marks, but beat predicting no change between like cases. The others' mean misses were: HISS 0.36 eV (17%), r²SCAN 0.39 eV (18%). At the Si and Ge of a channel, its barriers counted from H₂ in the gas were on average 0.33 eV too low (21%), and its energies to free an H atom 0.48 eV too high (18%). Some of the measured barriers count from H₂ dissolved in the oxide, which could move that first error by 0.1 eV (6%) either way. Those are all in Si, SiGe, SiC or SiO₂, and no other material's, passivant's or step's energy was checked. r²SCAN's anharmonic X–H stretches were on average 2.6% from 12 measured ones, some of them on free surfaces. That failed our check, as it did no better between like cases than predicting no change. Against 10 measured levels of dangling bonds at Si and SiC under SiO₂, HSE06 was 0.58 eV off on average (28% of the gap). That failed our check, as it did no better between like cases than predicting no change. On Si its +1/0 levels were on average 0.31 eV too low (28%), and its 0/−1 levels 0.13 eV too high (12%). On SiC those of a C adatom over a second-layer C, which may not be the measured centre, were 2.01 eV too high (62%). On the hollow site, which was tried afterwards, its +1/0 level was 0.43 eV too low (13%), and its 0/−1 level 0.92 eV too high (28%). Against 46 measured levels of main-group defects in bulk crystals, placed in the middle of such stacks' channels, HSE06 gave a value for 43, and was 0.13 eV off on average (7% of the gap). That missed our marks, but beat predicting no change between like cases. Against 24 measured levels of transition metals placed likewise, HSE06 was 0.18 eV off on average (13% of the gap). That passed our check. Against 9 measured levels in insulators, which are less surely assigned, HSE06 gave a value for 7, and was 0.54 eV off on average (8% of the insulator's calculated gap), mostly too low. That missed our marks, but beat predicting no change between like cases. Against 36 measured valence offsets at insulators, HSE06 was 0.73 eV off on average (36% of their size), mostly too low. That missed our marks, but beat predicting no change between like cases. HSE06's isotropic hyperfine couplings were a median of 22% from 9 measured ones. That missed our marks, but beat predicting no change between like cases. For Al₂O₃ on 4H-SiC(0001), the HSE06 barrier for holes from 4H-SiC into amorphous Al₂O₃, at its (0001) face, is 0.25 eV (14%) under one laboratory's measurement. For Al₂O₃ on 4H-SiC(0001), the HSE06 barrier for electrons from 4H-SiC into amorphous Al₂O₃, at its (0001) face, is 0.89 eV (57%) under one laboratory's measurement. On Al₂O₃ on 4H-SiC(0001): The disorder of so small a cell leaves a built-in field of about 0.9 V/nm in the film, in HSE06, which shifts its levels with depth."], "members": [{"member": "a dangling bond on Si, backed by three C, at H151, 0.9 Å into the 4H-SiC from interface 1, the Si face, (0001), of 4H-SiC under Al₂O₃", "note": "At mid-gap HSE06 has the charge +1 when bare, and 0 with the passivant.", "HSE06": 3.06, "HISS": 3.43, "r²SCAN": 3.03}, {"member": "a dangling bond on Si, backed by three C, at H158, 0.9 Å into the 4H-SiC from interface 1, the Si face, (0001), of 4H-SiC under Al₂O₃", "note": "At mid-gap HSE06 has the charge +1 when bare, and 0 with the passivant. With the passivant: In r²SCAN charge −2 lies 0.12 eV lower, by its relaxation alone, once the defect has moved to a site nearby, which isn't counted here.", "HSE06": 2.96, "HISS": 3.33, "r²SCAN": 2.95}], "agreement": {"margin": 0.05, "all methods": {"on_each_member's_sign": {"agree": 2, "disagree": 0}, "on_each_pair's_order": {"agree": 1, "disagree": 0}}, "HISS against HSE06": {"on_each_member's_sign": {"agree": 2, "disagree": 0}, "on_each_pair's_order": {"agree": 1, "disagree": 0}, "mean_difference": 0.37, "mean_absolute_difference_as_percent_of_the_mean_size": 12.3, "mean_absolute_difference_in_changes_between_members_as_percent_of_their_mean_size": 0.0}, "r²SCAN against HSE06": {"on_each_member's_sign": {"agree": 2, "disagree": 0}, "on_each_pair's_order": {"agree": 1, "disagree": 0}, "mean_difference": -0.02, "mean_absolute_difference_as_percent_of_the_mean_size": 0.7, "mean_absolute_difference_in_changes_between_members_as_percent_of_their_mean_size": 20.0}}}, {"quantity": "the level +2/+1 with the passivant, in eV over the valence edge of 4H-SiC", "methods_and_checks": ["Plane-wave PAW DFT, with waves that fade out about a cutoff of 510 eV and end at 561, the one k-point (¼, ¼, ¼) and 0.01 eV of Gaussian smearing. The meta-GGA r²SCAN and the screened hybrid HSE06 each relaxed all the atoms, at a fixed lattice. The learned potential PET-MAD proposed the forms. Each defect is in its lowest held charge, and a group such as OH is whole unless a note says otherwise. A layer's band edges are calculated apart, in the same functional on a k-mesh, and lined up by the potential at its inner atoms. They are the bulk material's, and lack a thin layer's confinement, though a monolayer's are those of the lone sheet. A crystal's have r²SCAN's shift from spin–orbit coupling, which nothing else has, and a glass's lie in the tails of its bands. Against 10 measured activation energies of H₂'s reaction with dangling bonds and of the H's loss, with zero-point terms, HSE06 was 0.35 eV off on average (16% of their size). That missed our marks, but beat predicting no change between like cases. The others' mean misses were: HISS 0.36 eV (17%), r²SCAN 0.39 eV (18%). At the Si and Ge of a channel, its barriers counted from H₂ in the gas were on average 0.33 eV too low (21%), and its energies to free an H atom 0.48 eV too high (18%). Some of the measured barriers count from H₂ dissolved in the oxide, which could move that first error by 0.1 eV (6%) either way. Those are all in Si, SiGe, SiC or SiO₂, and no other material's, passivant's or step's energy was checked. r²SCAN's anharmonic X–H stretches were on average 2.6% from 12 measured ones, some of them on free surfaces. That failed our check, as it did no better between like cases than predicting no change. Against 10 measured levels of dangling bonds at Si and SiC under SiO₂, HSE06 was 0.58 eV off on average (28% of the gap). That failed our check, as it did no better between like cases than predicting no change. On Si its +1/0 levels were on average 0.31 eV too low (28%), and its 0/−1 levels 0.13 eV too high (12%). On SiC those of a C adatom over a second-layer C, which may not be the measured centre, were 2.01 eV too high (62%). On the hollow site, which was tried afterwards, its +1/0 level was 0.43 eV too low (13%), and its 0/−1 level 0.92 eV too high (28%). Against 46 measured levels of main-group defects in bulk crystals, placed in the middle of such stacks' channels, HSE06 gave a value for 43, and was 0.13 eV off on average (7% of the gap). That missed our marks, but beat predicting no change between like cases. Against 24 measured levels of transition metals placed likewise, HSE06 was 0.18 eV off on average (13% of the gap). That passed our check. Against 9 measured levels in insulators, which are less surely assigned, HSE06 gave a value for 7, and was 0.54 eV off on average (8% of the insulator's calculated gap), mostly too low. That missed our marks, but beat predicting no change between like cases. Against 36 measured valence offsets at insulators, HSE06 was 0.73 eV off on average (36% of their size), mostly too low. That missed our marks, but beat predicting no change between like cases. HSE06's isotropic hyperfine couplings were a median of 22% from 9 measured ones. That missed our marks, but beat predicting no change between like cases. For Al₂O₃ on 4H-SiC(0001), the HSE06 barrier for holes from 4H-SiC into amorphous Al₂O₃, at its (0001) face, is 0.25 eV (14%) under one laboratory's measurement. For Al₂O₃ on 4H-SiC(0001), the HSE06 barrier for electrons from 4H-SiC into amorphous Al₂O₃, at its (0001) face, is 0.89 eV (57%) under one laboratory's measurement. On Al₂O₃ on 4H-SiC(0001): The disorder of so small a cell leaves a built-in field of about 0.9 V/nm in the film, in HSE06, which shifts its levels with depth."], "members": [{"member": "a dangling bond on Si, backed by three C, at H151, 0.9 Å into the 4H-SiC from interface 1, the Si face, (0001), of 4H-SiC under Al₂O₃", "HSE06": -0.26, "HISS": -0.25, "TASK": -0.46, "r²SCAN": -0.43}, {"member": "a dangling bond on Si, backed by three C, at H158, 0.9 Å into the 4H-SiC from interface 1, the Si face, (0001), of 4H-SiC under Al₂O₃", "note": "With the passivant: In r²SCAN charge −2 lies 0.12 eV lower, by its relaxation alone, once the defect has moved to a site nearby, which isn't counted here.", "HSE06": -0.23, "HISS": -0.2, "TASK": -0.44, "r²SCAN": -0.39}], "agreement": {"margin": 0.05, "HISS against HSE06": {"on_each_member's_sign": {"agree": 2, "disagree": 0}, "on_each_pair's_order": {"agree": 0, "disagree": 0, "too_close_to_tell": 1}, "mean_difference": 0.02, "mean_absolute_difference_as_percent_of_the_mean_size": 8.2, "mean_absolute_difference_in_changes_between_members_as_percent_of_their_mean_size": null}, "TASK against HSE06": {"on_each_member's_sign": {"agree": 2, "disagree": 0}, "on_each_pair's_order": {"agree": 0, "disagree": 0, "too_close_to_tell": 1}, "mean_difference": -0.205, "mean_absolute_difference_as_percent_of_the_mean_size": 83.7, "mean_absolute_difference_in_changes_between_members_as_percent_of_their_mean_size": null}, "r²SCAN against HSE06": {"on_each_member's_sign": {"agree": 2, "disagree": 0}, "on_each_pair's_order": {"agree": 0, "disagree": 0, "too_close_to_tell": 1}, "mean_difference": -0.165, "mean_absolute_difference_as_percent_of_the_mean_size": 67.3, "mean_absolute_difference_in_changes_between_members_as_percent_of_their_mean_size": null}}}, {"quantity": "the level +1/0 with the passivant, in eV over the valence edge of 4H-SiC", "methods_and_checks": ["Plane-wave PAW DFT, with waves that fade out about a cutoff of 510 eV and end at 561, the one k-point (¼, ¼, ¼) and 0.01 eV of Gaussian smearing. The meta-GGA r²SCAN and the screened hybrid HSE06 each relaxed all the atoms, at a fixed lattice. The learned potential PET-MAD proposed the forms. Each defect is in its lowest held charge, and a group such as OH is whole unless a note says otherwise. A layer's band edges are calculated apart, in the same functional on a k-mesh, and lined up by the potential at its inner atoms. They are the bulk material's, and lack a thin layer's confinement, though a monolayer's are those of the lone sheet. A crystal's have r²SCAN's shift from spin–orbit coupling, which nothing else has, and a glass's lie in the tails of its bands. Against 10 measured activation energies of H₂'s reaction with dangling bonds and of the H's loss, with zero-point terms, HSE06 was 0.35 eV off on average (16% of their size). That missed our marks, but beat predicting no change between like cases. The others' mean misses were: HISS 0.36 eV (17%), r²SCAN 0.39 eV (18%). At the Si and Ge of a channel, its barriers counted from H₂ in the gas were on average 0.33 eV too low (21%), and its energies to free an H atom 0.48 eV too high (18%). Some of the measured barriers count from H₂ dissolved in the oxide, which could move that first error by 0.1 eV (6%) either way. Those are all in Si, SiGe, SiC or SiO₂, and no other material's, passivant's or step's energy was checked. r²SCAN's anharmonic X–H stretches were on average 2.6% from 12 measured ones, some of them on free surfaces. That failed our check, as it did no better between like cases than predicting no change. Against 10 measured levels of dangling bonds at Si and SiC under SiO₂, HSE06 was 0.58 eV off on average (28% of the gap). That failed our check, as it did no better between like cases than predicting no change. On Si its +1/0 levels were on average 0.31 eV too low (28%), and its 0/−1 levels 0.13 eV too high (12%). On SiC those of a C adatom over a second-layer C, which may not be the measured centre, were 2.01 eV too high (62%). On the hollow site, which was tried afterwards, its +1/0 level was 0.43 eV too low (13%), and its 0/−1 level 0.92 eV too high (28%). Against 46 measured levels of main-group defects in bulk crystals, placed in the middle of such stacks' channels, HSE06 gave a value for 43, and was 0.13 eV off on average (7% of the gap). That missed our marks, but beat predicting no change between like cases. Against 24 measured levels of transition metals placed likewise, HSE06 was 0.18 eV off on average (13% of the gap). That passed our check. Against 9 measured levels in insulators, which are less surely assigned, HSE06 gave a value for 7, and was 0.54 eV off on average (8% of the insulator's calculated gap), mostly too low. That missed our marks, but beat predicting no change between like cases. Against 36 measured valence offsets at insulators, HSE06 was 0.73 eV off on average (36% of their size), mostly too low. That missed our marks, but beat predicting no change between like cases. HSE06's isotropic hyperfine couplings were a median of 22% from 9 measured ones. That missed our marks, but beat predicting no change between like cases. For Al₂O₃ on 4H-SiC(0001), the HSE06 barrier for holes from 4H-SiC into amorphous Al₂O₃, at its (0001) face, is 0.25 eV (14%) under one laboratory's measurement. For Al₂O₃ on 4H-SiC(0001), the HSE06 barrier for electrons from 4H-SiC into amorphous Al₂O₃, at its (0001) face, is 0.89 eV (57%) under one laboratory's measurement. On Al₂O₃ on 4H-SiC(0001): The disorder of so small a cell leaves a built-in field of about 0.9 V/nm in the film, in HSE06, which shifts its levels with depth."], "members": [{"member": "a dangling bond on Si, backed by three C, at H151, 0.9 Å into the 4H-SiC from interface 1, the Si face, (0001), of 4H-SiC under Al₂O₃", "HSE06": 0.8, "HISS": 1.06, "TASK": 0.44, "r²SCAN": 0.46}, {"member": "a dangling bond on Si, backed by three C, at H158, 0.9 Å into the 4H-SiC from interface 1, the Si face, (0001), of 4H-SiC under Al₂O₃", "note": "With the passivant: In r²SCAN charge −2 lies 0.12 eV lower, by its relaxation alone, once the defect has moved to a site nearby, which isn't counted here.", "HSE06": 0.86, "HISS": 1.14, "TASK": 0.48, "r²SCAN": 0.51}], "agreement": {"margin": 0.05, "HISS against HSE06": {"on_each_member's_sign": {"agree": 2, "disagree": 0}, "on_each_pair's_order": {"agree": 1, "disagree": 0}, "mean_difference": 0.27, "mean_absolute_difference_as_percent_of_the_mean_size": 32.5, "mean_absolute_difference_in_changes_between_members_as_percent_of_their_mean_size": 33.3}, "TASK against HSE06": {"on_each_member's_sign": {"agree": 2, "disagree": 0}, "on_each_pair's_order": {"agree": 0, "disagree": 0, "too_close_to_tell": 1}, "mean_difference": -0.37, "mean_absolute_difference_as_percent_of_the_mean_size": 44.6, "mean_absolute_difference_in_changes_between_members_as_percent_of_their_mean_size": 33.3}, "r²SCAN against HSE06": {"on_each_member's_sign": {"agree": 2, "disagree": 0}, "on_each_pair's_order": {"agree": 0, "disagree": 0, "too_close_to_tell": 1}, "mean_difference": -0.345, "mean_absolute_difference_as_percent_of_the_mean_size": 41.6, "mean_absolute_difference_in_changes_between_members_as_percent_of_their_mean_size": 16.7}}}, {"quantity": "the level 0/−1 with the passivant, in eV over the valence edge of 4H-SiC", "methods_and_checks": ["Plane-wave PAW DFT, with waves that fade out about a cutoff of 510 eV and end at 561, the one k-point (¼, ¼, ¼) and 0.01 eV of Gaussian smearing. The meta-GGA r²SCAN and the screened hybrid HSE06 each relaxed all the atoms, at a fixed lattice. The learned potential PET-MAD proposed the forms. Each defect is in its lowest held charge, and a group such as OH is whole unless a note says otherwise. A layer's band edges are calculated apart, in the same functional on a k-mesh, and lined up by the potential at its inner atoms. They are the bulk material's, and lack a thin layer's confinement, though a monolayer's are those of the lone sheet. A crystal's have r²SCAN's shift from spin–orbit coupling, which nothing else has, and a glass's lie in the tails of its bands. Against 10 measured activation energies of H₂'s reaction with dangling bonds and of the H's loss, with zero-point terms, HSE06 was 0.35 eV off on average (16% of their size). That missed our marks, but beat predicting no change between like cases. The others' mean misses were: HISS 0.36 eV (17%), r²SCAN 0.39 eV (18%). At the Si and Ge of a channel, its barriers counted from H₂ in the gas were on average 0.33 eV too low (21%), and its energies to free an H atom 0.48 eV too high (18%). Some of the measured barriers count from H₂ dissolved in the oxide, which could move that first error by 0.1 eV (6%) either way. Those are all in Si, SiGe, SiC or SiO₂, and no other material's, passivant's or step's energy was checked. r²SCAN's anharmonic X–H stretches were on average 2.6% from 12 measured ones, some of them on free surfaces. That failed our check, as it did no better between like cases than predicting no change. Against 10 measured levels of dangling bonds at Si and SiC under SiO₂, HSE06 was 0.58 eV off on average (28% of the gap). That failed our check, as it did no better between like cases than predicting no change. On Si its +1/0 levels were on average 0.31 eV too low (28%), and its 0/−1 levels 0.13 eV too high (12%). On SiC those of a C adatom over a second-layer C, which may not be the measured centre, were 2.01 eV too high (62%). On the hollow site, which was tried afterwards, its +1/0 level was 0.43 eV too low (13%), and its 0/−1 level 0.92 eV too high (28%). Against 46 measured levels of main-group defects in bulk crystals, placed in the middle of such stacks' channels, HSE06 gave a value for 43, and was 0.13 eV off on average (7% of the gap). That missed our marks, but beat predicting no change between like cases. Against 24 measured levels of transition metals placed likewise, HSE06 was 0.18 eV off on average (13% of the gap). That passed our check. Against 9 measured levels in insulators, which are less surely assigned, HSE06 gave a value for 7, and was 0.54 eV off on average (8% of the insulator's calculated gap), mostly too low. That missed our marks, but beat predicting no change between like cases. Against 36 measured valence offsets at insulators, HSE06 was 0.73 eV off on average (36% of their size), mostly too low. That missed our marks, but beat predicting no change between like cases. HSE06's isotropic hyperfine couplings were a median of 22% from 9 measured ones. That missed our marks, but beat predicting no change between like cases. For Al₂O₃ on 4H-SiC(0001), the HSE06 barrier for holes from 4H-SiC into amorphous Al₂O₃, at its (0001) face, is 0.25 eV (14%) under one laboratory's measurement. For Al₂O₃ on 4H-SiC(0001), the HSE06 barrier for electrons from 4H-SiC into amorphous Al₂O₃, at its (0001) face, is 0.89 eV (57%) under one laboratory's measurement. On Al₂O₃ on 4H-SiC(0001): The disorder of so small a cell leaves a built-in field of about 0.9 V/nm in the film, in HSE06, which shifts its levels with depth."], "members": [{"member": "a dangling bond on Si, backed by three C, at H151, 0.9 Å into the 4H-SiC from interface 1, the Si face, (0001), of 4H-SiC under Al₂O₃", "note": "In HSE06 these two charges are never the lowest together.", "HSE06": 3.12, "HISS": 3.42, "TASK": 2.52, "r²SCAN": 2.5}, {"member": "a dangling bond on Si, backed by three C, at H158, 0.9 Å into the 4H-SiC from interface 1, the Si face, (0001), of 4H-SiC under Al₂O₃", "note": "With the passivant: In r²SCAN charge −2 lies 0.12 eV lower, by its relaxation alone, once the defect has moved to a site nearby, which isn't counted here.", "HSE06": 3.26, "HISS": 3.59, "TASK": 2.65, "r²SCAN": 2.64}], "agreement": {"margin": 0.05, "HISS against HSE06": {"on_each_member's_sign": {"agree": 2, "disagree": 0}, "on_each_pair's_order": {"agree": 1, "disagree": 0}, "mean_difference": 0.315, "mean_absolute_difference_as_percent_of_the_mean_size": 9.9, "mean_absolute_difference_in_changes_between_members_as_percent_of_their_mean_size": 21.4}, "TASK against HSE06": {"on_each_member's_sign": {"agree": 2, "disagree": 0}, "on_each_pair's_order": {"agree": 1, "disagree": 0}, "mean_difference": -0.605, "mean_absolute_difference_as_percent_of_the_mean_size": 19.0, "mean_absolute_difference_in_changes_between_members_as_percent_of_their_mean_size": 7.1}, "r²SCAN against HSE06": {"on_each_member's_sign": {"agree": 2, "disagree": 0}, "on_each_pair's_order": {"agree": 1, "disagree": 0}, "mean_difference": -0.62, "mean_absolute_difference_as_percent_of_the_mean_size": 19.4, "mean_absolute_difference_in_changes_between_members_as_percent_of_their_mean_size": 0.0}}}, {"quantity": "the level −1/−2 with the passivant, in eV over the valence edge of 4H-SiC", "methods_and_checks": ["Plane-wave PAW DFT, with waves that fade out about a cutoff of 510 eV and end at 561, the one k-point (¼, ¼, ¼) and 0.01 eV of Gaussian smearing. The meta-GGA r²SCAN and the screened hybrid HSE06 each relaxed all the atoms, at a fixed lattice. The learned potential PET-MAD proposed the forms. Each defect is in its lowest held charge, and a group such as OH is whole unless a note says otherwise. A layer's band edges are calculated apart, in the same functional on a k-mesh, and lined up by the potential at its inner atoms. They are the bulk material's, and lack a thin layer's confinement, though a monolayer's are those of the lone sheet. A crystal's have r²SCAN's shift from spin–orbit coupling, which nothing else has, and a glass's lie in the tails of its bands. Against 10 measured activation energies of H₂'s reaction with dangling bonds and of the H's loss, with zero-point terms, HSE06 was 0.35 eV off on average (16% of their size). That missed our marks, but beat predicting no change between like cases. The others' mean misses were: HISS 0.36 eV (17%), r²SCAN 0.39 eV (18%). At the Si and Ge of a channel, its barriers counted from H₂ in the gas were on average 0.33 eV too low (21%), and its energies to free an H atom 0.48 eV too high (18%). Some of the measured barriers count from H₂ dissolved in the oxide, which could move that first error by 0.1 eV (6%) either way. Those are all in Si, SiGe, SiC or SiO₂, and no other material's, passivant's or step's energy was checked. r²SCAN's anharmonic X–H stretches were on average 2.6% from 12 measured ones, some of them on free surfaces. That failed our check, as it did no better between like cases than predicting no change. Against 10 measured levels of dangling bonds at Si and SiC under SiO₂, HSE06 was 0.58 eV off on average (28% of the gap). That failed our check, as it did no better between like cases than predicting no change. On Si its +1/0 levels were on average 0.31 eV too low (28%), and its 0/−1 levels 0.13 eV too high (12%). On SiC those of a C adatom over a second-layer C, which may not be the measured centre, were 2.01 eV too high (62%). On the hollow site, which was tried afterwards, its +1/0 level was 0.43 eV too low (13%), and its 0/−1 level 0.92 eV too high (28%). Against 46 measured levels of main-group defects in bulk crystals, placed in the middle of such stacks' channels, HSE06 gave a value for 43, and was 0.13 eV off on average (7% of the gap). That missed our marks, but beat predicting no change between like cases. Against 24 measured levels of transition metals placed likewise, HSE06 was 0.18 eV off on average (13% of the gap). That passed our check. Against 9 measured levels in insulators, which are less surely assigned, HSE06 gave a value for 7, and was 0.54 eV off on average (8% of the insulator's calculated gap), mostly too low. That missed our marks, but beat predicting no change between like cases. Against 36 measured valence offsets at insulators, HSE06 was 0.73 eV off on average (36% of their size), mostly too low. That missed our marks, but beat predicting no change between like cases. HSE06's isotropic hyperfine couplings were a median of 22% from 9 measured ones. That missed our marks, but beat predicting no change between like cases. For Al₂O₃ on 4H-SiC(0001), the HSE06 barrier for holes from 4H-SiC into amorphous Al₂O₃, at its (0001) face, is 0.25 eV (14%) under one laboratory's measurement. For Al₂O₃ on 4H-SiC(0001), the HSE06 barrier for electrons from 4H-SiC into amorphous Al₂O₃, at its (0001) face, is 0.89 eV (57%) under one laboratory's measurement. On Al₂O₃ on 4H-SiC(0001): The disorder of so small a cell leaves a built-in field of about 0.9 V/nm in the film, in HSE06, which shifts its levels with depth."], "members": [{"member": "a dangling bond on Si, backed by three C, at H151, 0.9 Å into the 4H-SiC from interface 1, the Si face, (0001), of 4H-SiC under Al₂O₃", "note": "In HSE06 these two charges are never the lowest together.", "HSE06": 3.04, "HISS": 3.5, "TASK": 2.59, "r²SCAN": 2.65}, {"member": "a dangling bond on Si, backed by three C, at H158, 0.9 Å into the 4H-SiC from interface 1, the Si face, (0001), of 4H-SiC under Al₂O₃", "note": "With the passivant: In r²SCAN charge −2 lies 0.12 eV lower, by its relaxation alone, once the defect has moved to a site nearby, which isn't counted here.", "HSE06": 3.46, "HISS": 3.94, "TASK": 3.03, "r²SCAN": 3.05}], "agreement": {"margin": 0.05, "HISS against HSE06": {"on_each_member's_sign": {"agree": 2, "disagree": 0}, "on_each_pair's_order": {"agree": 1, "disagree": 0}, "mean_difference": 0.47, "mean_absolute_difference_as_percent_of_the_mean_size": 14.5, "mean_absolute_difference_in_changes_between_members_as_percent_of_their_mean_size": 4.8}, "TASK against HSE06": {"on_each_member's_sign": {"agree": 2, "disagree": 0}, "on_each_pair's_order": {"agree": 1, "disagree": 0}, "mean_difference": -0.44, "mean_absolute_difference_as_percent_of_the_mean_size": 13.5, "mean_absolute_difference_in_changes_between_members_as_percent_of_their_mean_size": 4.8}, "r²SCAN against HSE06": {"on_each_member's_sign": {"agree": 2, "disagree": 0}, "on_each_pair's_order": {"agree": 1, "disagree": 0}, "mean_difference": -0.4, "mean_absolute_difference_as_percent_of_the_mean_size": 12.3, "mean_absolute_difference_in_changes_between_members_as_percent_of_their_mean_size": 4.8}}}]}